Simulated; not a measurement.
{"formula": "YAu2", "space_group": "I4/mmm", "property": "surface energy and work function", "of": {"face": "(1 0 1)", "termination": "Au, with Y at 1.15 Å beneath it as cut"}, "method": {"name": "r²SCAN on a slab", "program": "dft", "known_error": "In our r²SCAN tests, work functions were 0.2 eV too low on average and up to 0.7 (37 faces of 16 crystals), and five elements' mean surface energies within 21% of measurement; compounds' are untested."}, "notes": ["The surface stress is rough: in our test on one face of a metal, it went from 0.8 to 1.9 N/m with the mesh and the thickness.", "The slab is bare and stoichiometric. A learned potential (PET-OMat) chose its cut and starting positions, from which r²SCAN relaxed it. A reconstruction may have been missed, and no other thickness was tried.", "The values leave out spin–orbit coupling."], "values": {"surface_energy_J_per_m2": 1.41, "work_function_eV": 4.47, "tensile_surface_stress_averaged_over_directions_N_per_m": 0.1, "outer_atoms_move_out_from_slab_middle_A": {"Au": -0.14}}, "structure": {"cell": {"a": 3.727, "c": 9.014}, "sites": [["Y", "2a", 0, 0, 0], ["Au", "4e", 0, 0, 0.3347]], "relaxed_in": "r²SCAN", "starting_structure": "a calculated one from the Materials Project", "slab": {"atoms": 15, "thickness_A": 17.2, "surface_cell": {"a": 3.73, "b": 5.22, "gamma": 110.9}}}, "ground_state": {"method": "r²SCAN", "program": "dft", "energy_above_hull_meV_per_atom": 0, "magnetic_order": "none"}, "notes_on_the_results": {"notes": ["The cut breaks 22.0 Y–Au (3.03 Å) and 16.5 Au–Au (2.98 to 3.05 Å) bonds per nm², for the two new faces together."]}, "run_times": {"this_property": ["The learned potential PET-OMat, first guess at the structure, which DFT may not use (3 atoms): 8 s on 4 vCPUs (AMD EPYC).", "The learned potential PET-OMat, screening and relaxations of candidate slabs, 3 runs (at most 112 atoms): from 29 s (1 face) to 75 s (12 faces) on 16 vCPUs, summing to 2.3 min.", "r²SCAN relaxation in a fixed cell, 2 runs (cell with vacuum): 15 s (18 atoms, 49 k-points, 3 steps) and 24 s (15 atoms, 100 k-points, 4 steps) on 16 vCPUs (AMD EPYC).", "r²SCAN relaxation in a fixed cell (9 atoms, 100 k-points, cell with vacuum, 4 steps): 23 s on 4 vCPUs (AMD EPYC).", "r²SCAN single point, 2 runs (cell with vacuum): 23 s (18 atoms, 121 k-points) and 26 s (15 atoms, 225 k-points) on 16 vCPUs (AMD EPYC).", "r²SCAN single point, 4 runs: from 14 s (3 atoms, 15×15×15 k-mesh) to 31 s (3 atoms, 4,275 k-points) on 4 vCPUs (AMD EPYC), summing to 96 s.", "Together these used 69 vCPU-minutes.", "These runs were for 3 cuts of its faces together."]}}